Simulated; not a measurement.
{"formula": "KInGe2O6", "space_group": "C2/c", "property": "relaxed structure and formation energy", "method": {"name": "r²SCAN", "program": "dft", "known_error": "On oxides and halides in our tests, it missed measured formation enthalpies by 0.07 eV per atom and volumes by 1% on average. Its competing phases and elements may have used any of our builds. Put on one zero, their energies agreed within 0.13 meV per atom in nine of ten, but about one magnetic run in fifty ended in another state."}, "notes": ["A learned potential took the relaxation's first steps, and DFT finished it. No distortion of lower symmetry was looked for, except any that an order of spins or orbitals brings, so the crystal may be unstable against one.", "The hull is built from a list of measured and predicted phases of these elements, in the same method. Most of those were relaxed by a learned potential and then loosely by DFT, which in a few left the potential's cell as it was.", "A label such as O1 counts that element's sites, in the structure's order.", "The formation energy is relative to bcc K, tetragonal In, diamond Ge and O₂ molecules.", "Our list of phases has no other structure of this formula, so none was compared.", "The gap in r²SCAN is typically 20 to 30% too narrow, by our tests."], "structure": {"cell": {"a": 10.346, "b": 9.529, "c": 5.636, "beta": 105.03}, "sites": [["K", "4e", 0, 0.1886, 0.25], ["In", "4e", 0, 0.6029, 0.25], ["Ge", "8f", 0.2148, 0.0893, 0.7892], ["O", "8f", 0.1103, 0.4284, 0.1302], ["O", "8f", 0.1493, 0.016, 0.0225], ["O", "8f", 0.1515, 0.2551, 0.7145]], "relaxed_in": "r²SCAN", "before_relaxation": {"source": "a calculated one from the Materials Project", "space_group": "C2/c", "cell": {"a": 10.518, "b": 9.648, "c": 5.724, "beta": 105.26}, "sites": [["K", "4e", 0, 0.1882, 0.25], ["In", "4e", 0, 0.604, 0.25], ["Ge", "8f", 0.2155, 0.089, 0.7919], ["O", "8f", 0.1099, 0.4283, 0.129], ["O", "8f", 0.1498, 0.0156, 0.0239], ["O", "8f", 0.1514, 0.2539, 0.7149]]}}, "values": {"formation_energy_eV_per_atom": -1.911, "energy_above_hull_meV_per_atom": 0, "cohesive_energy_eV_per_atom": 4.72, "band_gap_eV": 3.26, "gap_is_direct": false, "least_direct_gap_eV": 3.33, "density_g_per_cm3": 4.89, "volume_Å3_per_atom": 13.42, "magnetic_order": "none", "dimensions_of_bonding": 3, "is_polar": false, "nearest_neighbours_Å": {"Ge–O": 1.72, "In–O": 2.12, "K–O": 2.7}, "neighbours": {"K": "8 O at 2.70 to 2.79 Å", "In": "6 O (2 at 2.12, 2 at 2.17 and 2 at 2.22 Å) [InO₆ octahedron, angles 77 to 102°]", "Ge": "4 O at 1.72 to 1.79 Å [GeO₄ tetrahedron, angles 106 to 117°]", "O1": "1 Ge at 1.76 Å, 2 In at 2.17 and 2.22 Å and 1 K at 2.72 Å", "O2": "2 Ge at 1.77 and 1.79 Å (135° apart) and 2 K at 2.70 and 2.79 Å", "O3": "1 Ge at 1.72 Å, 1 In at 2.12 Å (Ge–O–In 144°) and 1 K at 2.75 Å"}, "shortest_distances_of_other_pairs_Å": {"Ge–Ge": 3.29, "In–Ge": 3.39, "K–Ge": 3.4, "In–In": 3.43, "K–In": 3.45}, "lowest_mixture_of_other_formulas": [{"formula": "K2Ge4O9", "space_group": "P-3c1", "share_of_atoms": 0.75, "formation_energy_eV_per_atom": -1.929}, {"formula": "In2O3", "space_group": "Ia-3", "share_of_atoms": 0.25, "formation_energy_eV_per_atom": -1.851, "structure_is_from": "the Materials Project"}], "energy_above_that_mixture_meV_per_atom": -2}, "notes_on_the_results": {"notes": ["Through its 6 O, In shares edges with 2 In, and corners with 6 Ge. Through its 4 O, Ge shares corners with 3 In and 2 Ge (Ge–O–Ge 135°). That count leaves out K.", "The relaxed crystal is itself among the listed phases, one from the Materials Project, and the Materials Project or the COD lists a sample in its space group.", "No moments survive from a start with parallel spins.", "The band gap is indirect, from the zone-boundary point k = (1, 0, 0) to Γ. The least direct gap lies at Γ. Here k is in the reciprocal axes of the conventional cell."]}, "run_times": {"relaxation_and_ground_state": ["r²SCAN single point (20 atoms, 40 k-points, spin-polarised): 19 s on 4 vCPUs (AMD EPYC).", "r²SCAN single point (20 atoms, 144 k-points): 9 s on 16 vCPUs (AMD EPYC).", "r²SCAN relaxation (20 atoms, 40 k-points, 5 steps): 11 s on 16 vCPUs (AMD EPYC).", "r²SCAN single point with band energies, 2 runs (20 atoms, 40 k-points): 8 s (bands at 28 k-points) and 11 s (bands at 87 k-points) on 16 vCPUs (AMD EPYC).", "Together these used 12 vCPU-minutes."]}}